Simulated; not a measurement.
{"material": "amorphous SiO₂/largely crystalline HfO₂ with an oxide layer of 50% C and 50% Gd", "family": "dipole layers between amorphous silica and largely crystalline hafnia", "design": {"dopant": "Gd", "codopant": "C", "share": 50}, "added_cations_1e14_per_cm2": {"C": 3.63, "Gd": 3.63}, "method": "Learned potentials made this structure. NEP89 quenched the two films, and PET-MAD relaxed them, and then, with every mass set to 25 u, melted the middle of the stack at 5000 K, held it at 3200 K for 4.5 ps, cooled it to 1400 K in 9 ps and then to 100 K, and relaxed it. r²SCAN in VASP at 420 eV (PAW, Γ point, dipole correction) then relaxed it for up to 12 steps, towards 0.12 eV/Å. Atoms tagged 0 stayed where the potentials put them, and those tagged 2 moved as one body. A threshold shift is the vacuum step of a blank, which is the same stack with a layer of HfO₂, less this stack's. The learned potential is poor for open 4f shells, so it melted Y in place of Gd, and only the DFT relaxation tells the two apart. There Gd is trivalent, with its 4f electrons held in the core, so their levels are left out of the gap. In trials with C alone, no chain of bonds joined the silica to the hafnia in 12 of 16 cells. The shift of such a cell is that of two separate faces with the oxide between them, and not of a bonded gate stack. About half of the carbon was free CO₂. Our DFT code has no PAW file of Eu, Gd or Yb with 4f in the core, so VASP calculated these cells. The undoped ones are our DFT code's.", "check_against_measurements": "This method missed its check: for six elements, differences between mean shifts were 0.32 V off, where 0.25 was allowed and predicting no change gives 0.44. That supports a large change's direction, and not its size. The other quantities are unchecked. No measured shift was compared for C. Measured with Gd alone, in other stacks: about −0.35 V from a cap of unknown dose, though +0.11 V without the gate's silicon overlayer (Caraveo-Frescas et al., Applied Physics Letters, 2012).", "limits": "There is no silicon channel, gate metal or fixed charge, and the layer was put at the interface by hand. The potentials have no explicit long-range electrostatics. PET-MAD's energies favour large dipoles more than r²SCAN's do, so it probably exaggerates differences between layers. The slab's free faces can set its gap. The melt's height is fixed by an assumed volume for each oxide, which the added thickness mostly repeats.", "note": "This is one small glass. Its step scatters from glass to glass by 0.6 to 1.2 V, depending on the layer, so only the mean of many is a prediction. A state's shares are of its weight inside VASP's PAW spheres, and another division would give other shares.", "zero_of_the_shifts": "The blank only adds HfO₂ to HfO₂, which should shift nothing, yet its vacuum step lies 0.26 ± 0.05 V from that of the stack with no layer, for an unknown cause. So the zero of these shifts is unsure by about that much, and those from the blank were mostly more negative than the measured ones.", "threshold_shift_of_all_cells_V": {"mean": -0.53, "standard_error": 0.09, "cells": 125, "mean_from_the_stack_with_no_layer": -0.276}, "r2SCAN": {"vacuum_step_hafnia_less_silica_eV": 0.435, "slab_gap_eV": 3.823, "highest_filled_state_shares": {"O": 0.93, "Si": 0.0, "Hf": 0.07, "C": 0.0, "Gd": 0.0}, "lowest_empty_state_shares": {"O": 0.55, "Si": 0.34, "Hf": 0.01, "C": 0.0, "Gd": 0.09}, "threshold_shift_V": -1.824, "largest_force_left_eV_per_angstrom": 0.326, "dopants": {"C": {"effective_coordination_number": 2.47, "oxygen_bond_angstrom": 1.227, "share_of_its_oxygens_on_Si": 0.0, "share_of_its_oxygens_on_Hf": 0.4}, "Gd": {"effective_coordination_number": 4.79, "oxygen_bond_angstrom": 2.24, "share_of_its_oxygens_on_Si": 0.47, "share_of_its_oxygens_on_Hf": 0.41}}, "Si_O_Si_bridges": 44, "oxygens_on_one_Si": 8, "O_O_bonds": 0}, "structure_from_the_learned_potentials": {"cell_angstrom": [10.5, 10.5, 30.0], "elements": "O O O Si O O Si Si O O O O O O Si O O Si Si O O O Si O O Si Si Si Si O O O Si Si O O O O O O O O O Si O Si O O O O O O Si Si Si O Si O Si O Si O O Si O Si Si O O O O O O O Hf O O O Hf O O O Hf O O O O Hf Hf Hf O Hf Hf Hf O Hf Hf O Hf O Hf Hf O O O Hf Hf O O O O O Hf O O O Hf O O O Hf Hf O Hf O Hf Hf O O O O O O O O O Hf O O O O O O O C C O O Gd C O O Gd O O O O Gd O O C O Gd O O O", "tags": "0010101110110011100001100000111101010111100011001100110001111111000011002121222112111212221121211121112122122111121222122221211111122211222212121111111111111111111111", "positions_angstrom": [[1.993, 1.491, 8.96], [4.124, 2.274, 7.563], [2.274, 8.107, 12.499], [9.264, 4.665, 6.038], [8.829, 9.121, 10.312], [5.684, 2.677, 5.531], [4.818, 9.728, 9.583], [3.477, 4.77, 11.035], [7.864, 0.993, 10.184], [8.797, 4.752, 7.593], [7.403, 7.798, 12.445], [0.69, 5.594, 9.499], [2.145, 7.383, 8.023], [10.11, 0.345, 8.715], [6.467, 4.084, 11.113], [10.103, 8.249, 12.598], [3.343, 3.699, 9.812], [0.971, 0.713, 7.952], [4.201, 2.12, 5.957], [4.209, 0.537, 5.595], [8.827, 8.846, 6.048], [6.381, 2.506, 11.617], [8.663, 10.388, 9.308], [0.707, 1.694, 6.669], [6.186, 9.282, 6.027], [2.077, 8.446, 6.79], [9.853, 7.606, 6.358], [4.667, 9.713, 6.416], [6.485, 0.981, 11.068], [3.303, 6.379, 10.752], [7.422, 4.722, 12.215], [6.603, 4.305, 9.5], [0.854, 7.152, 8.987], [9.954, 5.018, 10.399], [7.365, 2.613, 7.662], [4.99, 4.6, 11.614], [4.688, 10.034, 8.004], [3.484, 9.008, 10.221], [0.724, 6.103, 13.4], [0.677, 8.109, 10.256], [4.822, 8.102, 12.28], [10.065, 7.369, 7.984], [2.804, 2.816, 5.384], [7.881, 3.848, 8.58], [5.138, 0.715, 10.185], [7.635, 1.641, 15.974], [1.689, 9.894, 7.395], [1.978, 3.761, 7.661], [10.472, 4.297, 11.735], [9.218, 6.439, 10.892], [3.549, 8.567, 6.115], [7.71, 10.076, 8.051], [3.465, 7.882, 11.421], [1.032, 4.554, 12.923], [2.926, 2.761, 8.53], [8.186, 3.61, 5.365], [1.425, 3.113, 6.276], [6.052, 8.776, 10.13], [6.278, 8.697, 11.795], [8.748, 2.966, 16.119], [9.726, 8.01, 11.025], [6.516, 10.296, 12.181], [8.522, 0.342, 15.687], [0.983, 7.741, 13.382], [9.304, 6.249, 5.622], [7.235, 2.443, 6.04], [7.643, 9.903, 6.441], [7.726, 0.898, 5.749], [9.023, 3.836, 9.78], [2.508, 4.393, 12.285], [0.268, 4.088, 5.705], [0.856, 7.983, 5.806], [8.363, 4.788, 24.582], [9.554, 7.951, 20.802], [1.819, 3.035, 24.206], [4.177, 4.094, 15.02], [8.361, 1.289, 24.578], [0.348, 10.037, 22.821], [9.734, 8.286, 23.108], [3.95, 1.327, 20.976], [0.505, 1.295, 17.04], [0.346, 3.038, 22.819], [2.766, 6.366, 20.379], [0.933, 8.298, 14.86], [3.971, 6.197, 18.834], [3.07, 10.043, 22.623], [4.227, 4.752, 20.965], [1.82, 10.036, 24.208], [1.82, 6.535, 24.202], [7.07, 6.536, 24.21], [9.608, 10.021, 18.542], [3.024, 3.107, 20.487], [4.486, 8.288, 23.105], [3.119, 10.04, 20.394], [3.114, 8.288, 24.574], [0.204, 4.592, 19.314], [8.241, 6.431, 20.425], [6.568, 4.946, 17.533], [7.067, 3.036, 24.207], [7.316, 5.105, 14.91], [8.097, 2.989, 20.59], [8.354, 4.99, 16.714], [0.671, 1.287, 24.634], [9.34, 6.464, 15.688], [3.114, 4.786, 24.573], [9.734, 1.286, 23.107], [10.376, 1.283, 19.134], [5.923, 8.29, 24.635], [5.596, 3.035, 22.817], [2.096, 8.255, 20.554], [9.543, 1.507, 20.966], [9.494, 4.796, 20.977], [5.497, 1.162, 18.829], [3.072, 6.538, 22.619], [1.107, 6.42, 19.011], [5.598, 6.538, 22.82], [4.481, 1.286, 23.107], [0.673, 4.789, 24.632], [4.68, 8.492, 20.779], [8.322, 10.037, 22.624], [7.069, 10.036, 24.207], [9.732, 4.787, 23.107], [8.364, 8.286, 24.58], [5.375, 4.839, 19.059], [0.673, 8.284, 24.633], [0.424, 2.956, 16.022], [0.381, 8.617, 19.425], [8.978, 5.926, 18.633], [1.381, 2.773, 19.305], [1.243, 10.499, 19.929], [9.232, 3.055, 18.907], [8.32, 6.536, 22.624], [0.348, 6.536, 22.813], [5.922, 4.786, 24.632], [6.216, 9.662, 19.615], [6.949, 4.76, 20.363], [4.485, 4.786, 23.103], [5.92, 1.286, 24.633], [3.067, 3.032, 22.62], [3.113, 1.288, 24.583], [3.899, 10.473, 18.679], [8.318, 3.04, 22.623], [1.701, 4.713, 20.765], [5.6, 10.038, 22.814], [0.229, 0.867, 13.103], [3.898, 0.7, 14.344], [0.638, 3.563, 14.101], [0.602, 0.715, 14.199], [5.988, 3.76, 13.938], [5.845, 8.597, 20.123], [3.863, 0.076, 15.315], [2.614, 5.475, 15.724], [8.454, 6.268, 13.517], [0.128, 4.54, 17.147], [2.462, 3.284, 16.141], [6.679, 2.025, 14.749], [10.371, 1.012, 12.021], [10.282, 9.877, 16.306], [6.527, 7.51, 20.044], [6.644, 1.802, 20.262], [3.091, 4.298, 15.63], [0.916, 8.488, 17.524], [0.914, 6.615, 16.545], [4.446, 3.03, 18.921], [3.895, 1.322, 13.359], [6.713, 1.472, 17.322]]}, "structure_after_r2SCAN": {"cell_angstrom": [10.5, 10.5, 30.0], "elements": "O O O Si O O Si Si O O O O O O Si O O Si Si O O O Si O O Si Si Si Si O O O Si Si O O O O O O O O O Si O Si O O O O O O Si Si Si O Si O Si O Si O O Si O Si Si O O O O O O O Hf O O O Hf O O O Hf O O O O Hf Hf Hf O Hf Hf Hf O Hf Hf O Hf O Hf Hf O O O Hf Hf O O O O O Hf O O O Hf O O O Hf Hf O Hf O Hf Hf O O O O O O O O O Hf O O O O O O O C C O O Gd C O O Gd O O O O Gd O O C O Gd O O O", "tags": "0010101110110011100001100000111101010111100011001100110001111111000011002121222112111212221121211121112122122111121222122221211111122211222212121111111111111111111111", "positions_angstrom": [[1.993, 1.491, 8.96], [4.124, 2.274, 7.563], [2.401, 7.991, 12.478], [9.264, 4.665, 6.038], [8.865, 9.106, 10.3], [5.684, 2.677, 5.531], [4.869, 9.727, 9.578], [3.54, 4.731, 11.034], [7.898, 0.982, 10.182], [8.797, 4.752, 7.593], [7.596, 7.814, 12.333], [0.715, 5.577, 9.45], [2.145, 7.383, 8.023], [10.11, 0.345, 8.715], [6.522, 4.081, 11.124], [10.224, 8.219, 12.6], [3.378, 3.673, 9.805], [0.971, 0.713, 7.952], [4.201, 2.12, 5.957], [4.209, 0.537, 5.595], [8.827, 8.846, 6.048], [6.46, 2.496, 11.613], [8.678, 10.369, 9.308], [0.707, 1.694, 6.669], [6.186, 9.282, 6.027], [2.077, 8.446, 6.79], [9.853, 7.606, 6.358], [4.667, 9.713, 6.416], [6.526, 0.972, 11.071], [3.392, 6.326, 10.693], [7.5, 4.741, 12.185], [6.624, 4.32, 9.504], [0.854, 7.152, 8.987], [10.006, 4.978, 10.377], [7.365, 2.613, 7.662], [5.042, 4.562, 11.618], [4.688, 10.034, 8.004], [3.566, 8.974, 10.232], [0.759, 6.018, 13.329], [0.68, 8.097, 10.257], [4.973, 7.984, 12.211], [10.065, 7.369, 7.984], [2.804, 2.816, 5.384], [7.881, 3.848, 8.58], [5.172, 0.716, 10.185], [7.803, 1.469, 15.877], [1.689, 9.894, 7.395], [1.978, 3.761, 7.661], [10.581, 4.21, 11.655], [9.288, 6.392, 10.89], [3.549, 8.567, 6.115], [7.71, 10.076, 8.051], [3.58, 7.808, 11.392], [1.092, 4.46, 12.89], [2.926, 2.761, 8.53], [8.186, 3.61, 5.365], [1.425, 3.113, 6.276], [6.134, 8.794, 10.079], [6.398, 8.664, 11.74], [8.906, 2.791, 16.051], [9.722, 7.985, 11.056], [6.542, 10.265, 12.162], [8.694, 0.173, 15.597], [1.096, 7.642, 13.344], [9.304, 6.249, 5.622], [7.235, 2.443, 6.04], [7.643, 9.903, 6.441], [7.726, 0.898, 5.749], [9.044, 3.815, 9.755], [2.591, 4.352, 12.292], [0.268, 4.088, 5.705], [0.856, 7.983, 5.806], [8.648, 4.534, 24.488], [9.865, 7.689, 20.745], [2.104, 2.781, 24.112], [4.495, 3.902, 15.319], [8.646, 1.034, 24.484], [0.632, 9.782, 22.726], [10.019, 8.031, 23.013], [4.264, 1.075, 20.866], [0.669, 1.11, 16.978], [0.63, 2.783, 22.725], [3.045, 6.115, 20.303], [1.095, 8.17, 14.825], [4.294, 5.963, 18.796], [3.355, 9.789, 22.529], [4.496, 4.483, 20.886], [2.105, 9.782, 24.114], [2.105, 6.28, 24.108], [7.355, 6.281, 24.116], [9.863, 9.792, 18.528], [3.288, 2.848, 20.416], [4.771, 8.034, 23.01], [3.396, 9.795, 20.319], [3.399, 8.034, 24.48], [0.484, 4.349, 19.249], [8.519, 6.204, 20.376], [6.858, 4.684, 17.532], [7.351, 2.781, 24.112], [7.551, 4.99, 14.917], [8.377, 2.779, 20.521], [8.61, 4.823, 16.711], [0.956, 1.033, 24.54], [9.547, 6.374, 15.714], [3.399, 4.531, 24.478], [10.018, 1.032, 23.013], [10.653, 1.059, 19.09], [6.208, 8.036, 24.54], [5.881, 2.781, 22.722], [2.397, 8.006, 20.453], [9.802, 1.282, 20.883], [9.784, 4.559, 20.891], [5.698, 0.946, 18.744], [3.357, 6.283, 22.524], [1.411, 6.152, 18.924], [5.883, 6.284, 22.726], [4.766, 1.031, 23.012], [0.958, 4.535, 24.538], [4.988, 8.293, 20.692], [8.606, 9.782, 22.529], [7.354, 9.782, 24.112], [10.017, 4.532, 23.013], [8.649, 8.032, 24.486], [5.642, 4.564, 19.034], [0.958, 8.029, 24.539], [0.531, 2.732, 15.927], [0.666, 8.417, 19.395], [9.264, 5.716, 18.577], [1.642, 2.526, 19.249], [1.521, 10.274, 19.871], [9.508, 2.833, 18.833], [8.605, 6.282, 22.53], [0.633, 6.281, 22.718], [6.206, 4.532, 24.537], [6.482, 9.5, 19.499], [7.232, 4.559, 20.316], [4.77, 4.532, 23.008], [6.205, 1.031, 24.539], [3.352, 2.778, 22.525], [3.397, 1.034, 24.488], [4.133, 10.227, 18.59], [8.603, 2.786, 22.528], [1.99, 4.464, 20.668], [5.885, 9.783, 22.72], [0.471, 0.8, 13.02], [4.318, 0.849, 14.292], [0.679, 3.444, 14.036], [0.816, 0.635, 14.135], [6.15, 3.674, 13.979], [6.154, 8.428, 20.042], [4.33, 0.047, 15.134], [2.695, 5.177, 15.49], [8.627, 6.223, 13.558], [0.346, 4.31, 17.062], [2.597, 2.986, 15.982], [6.882, 1.854, 14.618], [10.658, 0.939, 11.913], [10.429, 9.65, 16.317], [6.895, 7.376, 20.0], [6.9, 1.672, 20.09], [3.266, 4.036, 15.601], [1.224, 8.313, 17.518], [1.165, 6.43, 16.525], [4.656, 2.804, 18.832], [4.25, 1.634, 13.415], [6.855, 1.287, 17.198]]}, "run_times": ["melt and quench of 2 cells with the learned potential PET-MAD, 64 runs (166 atoms): 3,452 to 7,091 s each on 4 vCPUs (AMD EPYC).", "r²SCAN relaxation in VASP, 126 runs (166 atoms): 1,033 to 8,499 s each on 16 vCPUs (AMD EPYC, Intel Xeon).", "HSE06 single point in VASP, 4 runs (166 atoms): 1,476 to 3,916 s each on 16 vCPUs (AMD EPYC)."]}